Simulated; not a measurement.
{"formula": "PaHBr6", "space_group": "P-1", "property": "Bader charges", "method": {"name": "r²SCAN+rVV10, with Bader's analysis of the density", "program": "our DFT code", "known_error": "In our tests on over 100 crystals, our DFT code's and VASP's mean charges of an element differed by 0.01 e in the median, and by about 0.3 e at most, in perchlorates, where our DFT code's match a calculation with all the electrons."}, "notes": ["Sites are numbered by element in the order of the structure's list, and are given only where an element's atoms differ by 0.05 e or more.", "A Bader charge is not an oxidation state: in a salt it's usually smaller, and in an alloy it also counts how the atoms share the space.", "Our own script averages the atoms' charges, and gives any maximum of the density on a bond between two like atoms of a non-metal or metalloid to those atoms.", "The values leave out spin–orbit coupling.", "The remaining notes are on the crystal's structure and ground state.", "Few compounds of Pa have been made, so a missing competing phase is likelier than usual.", "Where empty 5f levels set the gap, that in r²SCAN+rVV10 can be far narrower than a hybrid functional's, and we haven't tested it against measurement.", "With spin–orbit coupling a gap in r²SCAN+rVV10 is usually too narrow, so it needn't be nearer the real one than the gap without."], "caution": "The crystal's structure or ground state is in some doubt; see the notes after the results.", "values": {"mean_charges_e": {"Pa": 2.42, "H": 0.29, "Br": -0.45}, "charges_of_unlike_sites_e": {"Br1": -0.4, "Br2": -0.48, "Br3": -0.48}, "mean_basin_volumes_Å3": {"Pa": 19.1, "H": 3.7, "Br": 38.0}}, "structure": {"cell": {"a": 6.769, "b": 6.909, "c": 7.349, "alpha": 86.94, "beta": 117.77, "gamma": 121.42}, "sites": [["Pa", "1a", 0, 0, 0], ["H", "1c", 0, 0.5, 0], ["Br", "2i", 0.1478, 0.4215, 0.2227], ["Br", "2i", 0.1496, 0.2316, 0.7385], ["Br", "2i", 0.4942, 0.1003, 0.2539]], "relaxed_in": "r²SCAN+rVV10", "starting_structure": "a calculated one from the Alexandria database"}, "ground_state": {"method": "r²SCAN+rVV10", "program": "our DFT code", "energy_above_hull_meV_per_atom": 13, "magnetic_order": "none"}, "notes_on_the_results": {"notes": ["The remaining notes are on the crystal's structure and ground state.", "The crystal's relaxation moved far from the starting structure."]}, "run_times": {"this_property": ["Our DFT code, r²SCAN+rVV10 single point with Bader charges (8 atoms, 180 k-points): 41 s on 16 vCPUs (Intel Xeon)."]}}